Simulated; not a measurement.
{"formula": "Ti5NbSb2", "space_group": "P-4m2", "property": "magnetic ground state among collinear orders", "method": {"name": "r²SCAN", "program": "dft", "known_error": "On metals with no moment on V to Ni or in an f shell in our tests, it told rightly whether a magnet has a net moment or is an antiferromagnet in 4 of 7, gave moments to 7 of 18 that have no magnetic order, and made weak magnets' moments several times too large. Its competing phases and elements may have used any of our builds. Put on one zero, their energies agreed within 0.13 meV per atom in nine of ten, but about one magnetic run in fifty ended in another state."}, "notes": ["The moments are spins alone, and a site's is that within a sphere whose radius is about 0.4 of its atom's shortest bond.", "A label such as Ti1 counts that element's sites, in the structure's order.", "The values with spin–orbit coupling rest on a further run, with no atom moved and the spins started along c. All the others leave it out.", "r²SCAN can give a metal moments that are too large, or that the real one lacks, and can choose the wrong order."], "caution": "Some of these results are doubtful; see the notes after them.", "structure": {"cell": {"a": 5.242, "c": 5.225}, "sites": [["Ti", "1a", 0, 0, 0], ["Ti", "4k", 0.2476, 0.5, 0.2591], ["Nb", "1d", 0, 0, 0.5], ["Sb", "2g", 0, 0.5, 0.7568]], "relaxed_in": "r²SCAN", "starting_structure": "a calculated one from the Open Quantum Materials Database"}, "values": {"magnetic_order": "ferromagnetic", "kind_of_order_is_decided_in_this_method": true, "net_moment_μB_per_formula_unit": 4.4, "magnetisation_T": 0.36, "site_moments_μB": {"Ti1": 0.54, "Ti2": 0.65, "Nb": -0.1, "Sb": -0.04}, "spin_polarisation_at_fermi_level_percent": -10, "with_spin_orbit": {"sizes_of_spin_moments_μB": {"Ti": {"from": 0.54, "to": 0.66}}, "net_spin_moment_μB_per_formula_unit": 4.44}, "without_it_on_the_same_k_points": {"sizes_of_spin_moments_μB": {"Ti": {"from": 0.54, "to": 0.66}}, "net_spin_moment_μB_per_formula_unit": 4.44}, "list_of_orders": [{"order": "parallel spins", "energy_meV_per_magnetic_atom": 0}, {"order": "spins opposed in none of the Ti2–Ti2 pairs at 2.60 Å, none at 2.65 Å, all at 3.14 Å and none at 3.29 Å (0.5 μB on Ti)", "energy_meV_per_magnetic_atom": 21}, {"order": "spins opposed in none of the Ti2–Ti2 pairs at 2.60 Å, all at 2.65 Å, half at 3.14 Å and half at 3.29 Å (0.2 to 0.5 μB on Ti)", "energy_meV_per_magnetic_atom": 22}, {"order": "spins opposed in all of the Ti2–Ti2 pairs at 2.60 Å, none at 2.65 Å, none at 3.14 Å and none at 3.29 Å (0.3 μB on Ti)", "energy_meV_per_magnetic_atom": 23}]}, "ground_state": {"method": "r²SCAN", "program": "dft", "energy_above_hull_meV_per_atom": 0}, "notes_on_the_results": {"notes": ["By their coarse meshes of k-points, the list's energies can be several meV off.", "The polarisation is averaged over about 0.1 eV, and is negative since it favours the minority spin.", "This is the lowest state found from 13 collinear starts. The list's distances and energies, per Ti, are from rougher runs with fewer k-points, on the structure relaxed from parallel spins. With the two compared states relaxed and with the full k-points, the best other state lies 19.3 meV per Ti higher. The list leaves out further states, from +24 up."]}}